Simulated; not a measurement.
{"formula": "In6SnBi2", "space_group": "C2/m", "property": "Bader charges", "method": {"name": "r²SCAN+rVV10, with Bader's analysis of the density", "program": "our DFT code", "known_error": "In our tests on over 100 crystals, our DFT code's and VASP's mean charges of an element differed by 0.01 e in the median, and by about 0.3 e at most, in perchlorates, where our DFT code's match a calculation with all the electrons."}, "notes": ["Sites are numbered by element in the order of the structure's list, and are given only where an element's atoms differ by 0.05 e or more.", "A Bader charge is not an oxidation state: in a salt it's usually smaller, and in an alloy it also counts how the atoms share the space.", "Our own script averages the atoms' charges, and gives any maximum of the density on a bond between two like atoms of a non-metal or metalloid to those atoms.", "Electrons between the atoms, as in an electride, count as an atom's unless the density has a maximum there.", "The values leave out spin–orbit coupling."], "caution": "The crystal's structure or ground state is in some doubt; see the notes after the results.", "values": {"mean_charges_e": {"In": 0.12, "Sn": -0.18, "Bi": -0.29}, "charges_of_unlike_sites_e": {"In1": 0.15, "In2": 0.13, "In3": 0.09}, "mean_basin_volumes_Å3": {"In": 26.4, "Sn": 29.8, "Bi": 33.1}}, "structure": {"cell": {"a": 13.691, "b": 4.248, "c": 8.811, "beta": 97.1}, "sites": [["In", "4i", 0.0583, 0, 0.666], ["In", "4i", 0.2801, 0, 0.3496], ["In", "4i", 0.3334, 0, 0.023], ["Sn", "2a", 0, 0, 0], ["Bi", "4i", 0.3858, 0, 0.69]], "relaxed_in": "r²SCAN+rVV10", "starting_structure": "a calculated one from the Alexandria database"}, "ground_state": {"method": "r²SCAN+rVV10", "program": "our DFT code", "energy_above_hull_meV_per_atom": 50, "magnetic_order": "none"}, "notes_on_the_results": {"notes": ["The remaining notes are on the crystal's structure and ground state.", "The crystal's relaxation moved far from the starting structure."]}, "run_times": {"this_property": ["Our DFT code, r²SCAN+rVV10 single point with Bader charges (9 atoms, 384 k-points): 15 s on 16 vCPUs (AMD EPYC)."]}}